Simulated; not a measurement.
{"formula": "CaLa8Ru4", "space_group": "C2/m", "property": "Mössbauer parameters", "of": {"nucleus": "99Ru"}, "method": {"name": "r²SCAN", "program": "dft", "known_error": "In our tests its isomer shifts missed 11 measured ones by 0.06 mm/s on average, of a range of 1.9."}, "notes": ["The parameters are for atoms at rest. Velocities are for the γ ray of 89.4 keV. The coupling is eQVzz, for the excited level's tabulated quadrupole moment Q of +231 mb (Stone, IAEA, INDC(NDS)-0833, 2021). A site's number counts its element's sites in the structure's order.", "The isomer shift is against Ru metal, from the density at the nucleus by a straight line that is fitted to the measured shifts of 11 sites. Four of those are complex ions, which we calculated in salts of our own choice. We haven't compared this nucleus's calculated couplings with measured ones."], "values": {"sites": {"Ru1": {"isomer_shift_mm_per_s": 0.14, "quadrupole_coupling_mm_per_s": -0.57, "Vzz_1e21_V_per_m2": -7.42, "asymmetry": 0.35, "Vzz_axis": "at 74° to its shortest bond (to La)"}, "Ru2": {"isomer_shift_mm_per_s": 0.37, "quadrupole_coupling_mm_per_s": -0.25, "Vzz_1e21_V_per_m2": -3.29, "asymmetry": 0.71, "Vzz_axis": "at 51° to its shortest bond (to La)"}}, "mean_isomer_shift_mm_per_s": 0.26}, "structure": {"cell": {"a": 19.313, "b": 4.293, "c": 13.851, "beta": 132.89}, "sites": [["Ca", "2a", 0, 0, 0], ["La", "4i", 0.041, 0, 0.6989], ["La", "4i", 0.3054, 0, 0.9541], ["La", "4i", 0.3238, 0, 0.3825], ["La", "4i", 0.37, 0, 0.6874], ["Ru", "4i", 0.1726, 0, 0.4664], ["Ru", "4i", 0.3354, 0, 0.1912]], "relaxed_in": "r²SCAN", "starting_structure": "a calculated one from the Alexandria database"}, "ground_state": {"method": "r²SCAN", "program": "dft", "energy_above_hull_meV_per_atom": 67, "magnetic_order": "none"}, "notes_on_the_results": {"notes": ["By Löwdin's projections, Ru1's d orbitals hold 7.52 electrons, and dxy + dx²−y² − (dxz + dyz)/2 − dz² is +0.01, with z along the axis of Vzz; Ru2's d orbitals hold 7.60 electrons, and dxy + dx²−y² − (dxz + dyz)/2 − dz² is −0.02, with z along the axis of Vzz. These counts move charge from anions to cations, so they compare only between sites with like neighbours, and to about 0.03 electron. A positive imbalance makes Vzz more positive, but uneven p orbitals, which aren't counted, often outweigh it."]}, "run_times": {"this_property": ["r²SCAN single point with electric field gradients, 2 runs (13 atoms): 21 s (240 k-points) and 41 s (540 k-points) on 16 vCPUs (AMD EPYC).", "r²SCAN single point (13 atoms, 240 k-points): 27 s on 16 vCPUs (AMD EPYC).", "Together these used 24 vCPU-minutes."]}}